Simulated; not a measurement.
{"series": "Ions by the loss of MeCp from Ir(MeCp)(C2H4)ₙ, in the gas", "what_changes": "the number of C2H4 ligands, n", "about": "These values are gathered from the members' own records, and the series may have further members that aren't given here. A pair of members is compared in the methods that have both. The methods disagree on it if two put it in opposite orders, each by more than any stated margin, and it's otherwise too close to tell if one is within that margin. Signs are counted likewise. A percentage is null where the mean size is within the margin. Agreement between methods doesn't show that they're right.", "quantities": [{"quantity": "the threshold at 0 K of dissociative attachment, with the electron on what is lost, in eV", "methods_and_checks": ["A threshold is the least energy that an electron has to bring for the parts at rest, with no barrier or resonance calculated, and a negative one means that the step gives out energy. Single points in PySCF, in a triple-zeta basis with diffuse functions (quadruple zeta for CCSD(T)), on ωB97X-D3(BJ) structures, with a shared spin–orbit shift and, unless the value is vertical, zero-point energy. A member may never have been made. Each ion has the lowest form that any start reached. Other isomers weren't searched for, and may lie lower. Thresholds of attachment aren't checked against measurements."], "members": [{"member": "e⁻ + Ir(MeCp) → Ir + MeCp⁻", "note": "The spin–orbit shift, which is only rough for a transition metal's ions, is 0.37 eV for this value.", "ωB97M-V": 1.22, "PBE0-D3(BJ)": 1.3, "r²SCAN-D4": 1.49, "B2GP-PLYP-D3(BJ)": 1.39, "CCSD(T)": 1.35}, {"member": "e⁻ + Ir(MeCp)(C2H4) → Ir(C2H4) + MeCp⁻", "ωB97M-V": 2.29, "PBE0-D3(BJ)": 2.38, "r²SCAN-D4": 2.35, "B2GP-PLYP-D3(BJ)": 2.48}, {"member": "e⁻ + Ir(MeCp)(C2H4)2 → Ir(C2H4)2 + MeCp⁻", "ωB97M-V": 2.13, "PBE0-D3(BJ)": 2.18, "r²SCAN-D4": 2.04, "B2GP-PLYP-D3(BJ)": 2.4}], "agreement": {"margin": 0.05, "all methods": {"on_each_member's_sign": {"agree": 3, "disagree": 0}, "on_each_pair's_order": {"agree": 3, "disagree": 0}}, "PBE0-D3(BJ) against ωB97M-V": {"on_each_member's_sign": {"agree": 3, "disagree": 0}, "on_each_pair's_order": {"agree": 3, "disagree": 0}, "mean_difference": 0.0733, "mean_absolute_difference_as_percent_of_the_mean_size": 3.9, "mean_absolute_difference_in_changes_between_members_as_percent_of_their_mean_size": 3.7}, "r²SCAN-D4 against ωB97M-V": {"on_each_member's_sign": {"agree": 3, "disagree": 0}, "on_each_pair's_order": {"agree": 3, "disagree": 0}, "mean_difference": 0.08, "mean_absolute_difference_as_percent_of_the_mean_size": 7.4, "mean_absolute_difference_in_changes_between_members_as_percent_of_their_mean_size": 33.6}, "B2GP-PLYP-D3(BJ) against ωB97M-V": {"on_each_member's_sign": {"agree": 3, "disagree": 0}, "on_each_pair's_order": {"agree": 3, "disagree": 0}, "mean_difference": 0.21, "mean_absolute_difference_as_percent_of_the_mean_size": 11.2, "mean_absolute_difference_in_changes_between_members_as_percent_of_their_mean_size": 9.3}}}, {"quantity": "the threshold at 0 K of dissociative ionisation, in eV", "methods_and_checks": ["A threshold is the least energy that an electron has to bring for the parts at rest, with no barrier or resonance calculated, and a negative one means that the step gives out energy. Single points in PySCF, in a triple-zeta basis with diffuse functions (quadruple zeta for CCSD(T)), on ωB97X-D3(BJ) structures, with a shared spin–orbit shift and, unless the value is vertical, zero-point energy. A member may never have been made. Each ion has the lowest form that any start reached. Other isomers weren't searched for, and may lie lower. The check that follows covers only the members that are marked as within it. On 16 measured thresholds of dissociative ionisation (of halomethanes, three hydrides and three carbonyls), ωB97M-V is off by a mean of 0.25 eV (2.1%), which passes the limit of 3% that was set beforehand, as do its trends."], "members": [{"member": "e⁻ + Ir(MeCp) → Ir⁺ + MeCp + 2 e⁻", "note": "The methods disagree on the spin of Ir⁺: the triplet is lower in ωB97M-V, by up to 0.13 eV. The relaxed Ir⁺ is taken as the quintet in every method. CCSD(T) is unsure, since its triples move it by 0.72 eV for this value. Its own record has more doubts.", "ωB97M-V": 11.69, "PBE0-D3(BJ)": 11.7, "r²SCAN-D4": 11.84, "B2GP-PLYP-D3(BJ)": 11.86, "CCSD(T)": 11.68}, {"member": "e⁻ + Ir(MeCp)(C2H4) → Ir(C2H4)⁺ + MeCp + 2 e⁻", "ωB97M-V": 11.34, "PBE0-D3(BJ)": 11.4, "r²SCAN-D4": 11.41, "B2GP-PLYP-D3(BJ)": 11.79}, {"member": "e⁻ + Ir(MeCp)(C2H4)2 → Ir(C2H4)2⁺ + MeCp + 2 e⁻", "note": "The triplet of Ir(C2H4)2⁺ lies too close to its singlet to be sure of its spin.", "ωB97M-V": 11.32, "PBE0-D3(BJ)": 11.16, "r²SCAN-D4": 11.01, "B2GP-PLYP-D3(BJ)": 11.47}], "agreement": {"margin": 0.05, "all methods": {"on_each_member's_sign": {"agree": 3, "disagree": 0}, "on_each_pair's_order": {"agree": 2, "disagree": 0, "too_close_to_tell": 1}}, "PBE0-D3(BJ) against ωB97M-V": {"on_each_member's_sign": {"agree": 3, "disagree": 0}, "on_each_pair's_order": {"agree": 2, "disagree": 0, "too_close_to_tell": 1}, "mean_difference": -0.03, "mean_absolute_difference_as_percent_of_the_mean_size": 0.7, "mean_absolute_difference_in_changes_between_members_as_percent_of_their_mean_size": 59.5}, "r²SCAN-D4 against ωB97M-V": {"on_each_member's_sign": {"agree": 3, "disagree": 0}, "on_each_pair's_order": {"agree": 2, "disagree": 0, "too_close_to_tell": 1}, "mean_difference": -0.03, "mean_absolute_difference_as_percent_of_the_mean_size": 1.5, "mean_absolute_difference_in_changes_between_members_as_percent_of_their_mean_size": 124.3}, "B2GP-PLYP-D3(BJ) against ωB97M-V": {"on_each_member's_sign": {"agree": 3, "disagree": 0}, "on_each_pair's_order": {"agree": 2, "disagree": 0, "too_close_to_tell": 1}, "mean_difference": 0.257, "mean_absolute_difference_as_percent_of_the_mean_size": 2.2, "mean_absolute_difference_in_changes_between_members_as_percent_of_their_mean_size": 81.1}}}, {"quantity": "the threshold at 0 K of dissociative attachment, with the electron on what remains, in eV", "methods_and_checks": ["A threshold is the least energy that an electron has to bring for the parts at rest, with no barrier or resonance calculated, and a negative one means that the step gives out energy. Single points in PySCF, in a triple-zeta basis with diffuse functions (quadruple zeta for CCSD(T)), on ωB97X-D3(BJ) structures, with a shared spin–orbit shift and, unless the value is vertical, zero-point energy. A member may never have been made. Each ion has the lowest form that any start reached. Other isomers weren't searched for, and may lie lower. Thresholds of attachment aren't checked against measurements."], "members": [{"member": "e⁻ + Ir(MeCp) → Ir⁻ + MeCp", "ωB97M-V": 1.43, "PBE0-D3(BJ)": 1.43, "r²SCAN-D4": 1.4, "B2GP-PLYP-D3(BJ)": 1.54, "CCSD(T)": 1.35}, {"member": "e⁻ + Ir(MeCp)(C2H4) → Ir(C2H4)⁻ + MeCp", "note": "The triplet of Ir(C2H4)⁻ lies too close to its singlet to be sure of its spin. In ωB97M-V, Ir(C2H4)⁻ is a mixture of spins (⟨S²⟩ is 0.20, against 0.00 for a pure singlet), and no energy is corrected for that.", "ωB97M-V": 3.41, "PBE0-D3(BJ)": 3.28, "r²SCAN-D4": 3.09, "B2GP-PLYP-D3(BJ)": 3.69}, {"member": "e⁻ + Ir(MeCp)(C2H4)2 → Ir(C2H4)2⁻ + MeCp", "ωB97M-V": 3.05, "PBE0-D3(BJ)": 2.94, "r²SCAN-D4": 2.73, "B2GP-PLYP-D3(BJ)": 3.11}], "agreement": {"margin": 0.05, "all methods": {"on_each_member's_sign": {"agree": 3, "disagree": 0}, "on_each_pair's_order": {"agree": 3, "disagree": 0}}, "PBE0-D3(BJ) against ωB97M-V": {"on_each_member's_sign": {"agree": 3, "disagree": 0}, "on_each_pair's_order": {"agree": 3, "disagree": 0}, "mean_difference": -0.08, "mean_absolute_difference_as_percent_of_the_mean_size": 3.0, "mean_absolute_difference_in_changes_between_members_as_percent_of_their_mean_size": 6.6}, "r²SCAN-D4 against ωB97M-V": {"on_each_member's_sign": {"agree": 3, "disagree": 0}, "on_each_pair's_order": {"agree": 3, "disagree": 0}, "mean_difference": -0.223, "mean_absolute_difference_as_percent_of_the_mean_size": 8.5, "mean_absolute_difference_in_changes_between_members_as_percent_of_their_mean_size": 14.6}, "B2GP-PLYP-D3(BJ) against ωB97M-V": {"on_each_member's_sign": {"agree": 3, "disagree": 0}, "on_each_pair's_order": {"agree": 3, "disagree": 0}, "mean_difference": 0.15, "mean_absolute_difference_as_percent_of_the_mean_size": 5.7, "mean_absolute_difference_in_changes_between_members_as_percent_of_their_mean_size": 11.1}}}]}